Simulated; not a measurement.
{"fragment": "RuCl2(CO)", "formula": "RuCOCl2", "covered_by": "N*, 6 in the cell, or 5.9 a nm²", "face": "Ru(0001)", "about": "Part of a network of reactions for the thermal atomic layer deposition of Ru on itself. The slab was cut from the crystal at rev-vdW-DF2's lattice (a = 2.711, c = 4.276 Å), and is 6.4 Å thick, with its lowest 50% of atoms held. In rev-vdW-DF2's tests of this slab with Cl, CO and an adatom, a finer k-mesh than the energies' moved an energy of adsorption by up to 0.01 eV (0.5%), a wider cell (where the site was the same) by 0.01 eV (0.6%), and more held layers by 0.07 eV (3.3%), where the percentages are of those energies' mean size.", "method": "Plane-wave PAW DFT in our DFT code. rev-vdW-DF2 made the structures and vibrations, from starts that learned potentials proposed, and r²SCAN+rVV10, optB88-vdW and RPBE are single points on those structures. optB88-vdW is close kin to rev-vdW-DF2, so their agreement shows little. RPBE has no dispersion, so it binds large fragments too weakly, to the slab and to each other. A star marks what is adsorbed. Energies are electronic, with no zero-point energy unless they say so. PET-MAD ran with D3 dispersion. The slab is Ru64, with its lowest 32 atoms held, in a cell of 1.02 nm² by 22.5 Å, with a dipole correction. Its k-mesh is 2×2 shifted for structures and 3×3 shifted for energies, which are extrapolated from a Gaussian smearing of 0.2 eV. Each energy had a search for lower electronic states. rev-vdW-DF2's also tested for a magnet, and the other methods have spin only where it found one. In a bond or a structure the slab's atoms are marked (s) and the layer's (l), and z is from the slab's highest atom under the layer alone. Atoms count as bonded within 1.22 times the sum of their covalent radii plus 0.1 Å, and hollows of different stacking aren't told apart. Wavenumbers are with the slab held still, so by the reduced mass the stretch of a bond to one of its atoms is too low, by up to about half where that atom is much the lighter. The layer is held still too, so the stretch of a heavy atom's bond to one of its light atoms can be several times too low. The layer's copies are spectators, and whatever the equation names is added to them. Every structure has that same count, which stay whole on the slab but are arranged anew, and its energy is taken against the layer alone, as its own search arranged it, which needn't be the lowest way. What is added can squeeze the spectators into the rest of a small cell, which can cost more than on a wide face at this coverage. Only a metal atom that is added, bare or in a complex, may bond to spectators, and not if one of its ligands is their like. Any other bond to one counts as another species, and so as another step. Whether such a layer would form, or last at a process's temperature, isn't tested here.", "the_layer_alone_in_rev-vdW-DF2": {"copies_by_their_bonds": {"N to 3 Ru": 6}}, "known_errors": ["Against 9 binding energies of H, O and small molecules on Ru, Rh and Ir, derived from measurements, the mean absolute error was 0.33 eV (29% of the mean size) in rev-vdW-DF2, 0.49 (43%) in r²SCAN+rVV10, 0.33 (29%) in optB88-vdW and 0.29 (25%) in RPBE. In rev-vdW-DF2, all of them were too strong. RPBE's error is mostly that of NH₃ and two alkanes, which it binds too weakly or not at all. In rev-vdW-DF2, 7 differences between them of over 0.2 eV (0.61 on average) were 25% off, and 100% had the right sign. So rev-vdW-DF2 missed our pass mark (0.2 eV and 25%, with differences under 50% off and 85% right in sign). Trends between faces are barely tested. No measured case had a halogen, a precursor or a large ligand, or was on Mo or a compound.", "In all 26 whole reactions that were checked against tabulated enthalpies (of metal halides, carbonyls and RuO₄), all four methods put the way from the gaseous precursor to the film too far uphill, by a mean 1.6 to 1.9 eV a molecule (47% to 57% of the mean size). Their spread doesn't show this error, and how it's shared among the steps is unknown.", "That check is of clean faces. Among spectators only two values were checked, water's binding among O on Ru and CO's barrier to burning among O on Rh (with 0.44 of a layer, against the measured 0.5), and the mean absolute error was 0.18 eV (20% of the mean size) in rev-vdW-DF2, 0.33 (37%) in r²SCAN+rVV10, 0.18 (21%) in optB88-vdW and 0.27 (30%) in RPBE. These are too few for a pass.", "A lower arrangement may exist. A fragment that is no step's reactant has seldom had such a start.", "Of 161 random states and tops on covered faces, a search twice as long from another seed found one lower by over 0.1 eV for 29 (18%), by 1.12 eV at most, and only a higher one for 25. It found one for 1 of the 2 that had none.", "In 14 random cases with no spin in the narrower cells, VASP's r²SCAN+rVV10 gave the saddles' heights over their two ends within 0.008 eV of this program's on average (1.0% of their mean size), and 0.04 eV at worst."], "search": "The learned potential PET-MAD relaxed 56 starts, and then 48 changes to the lowest. Some were set aside, as it broke up (4 starts). Another learned potential relaxed the lowest again. DFT relaxed 4 of the proposed structures.", "reaction": "Ru(solid) + CH4(g) + H2O(g) + 2 HCl(g) → RuCl2(CO)* + 4 H2(g)", "its_energy_eV": {"covered": {"rev-vdW-DF2": 0.48, "r²SCAN+rVV10": 0.41, "optB88-vdW": 0.22, "RPBE": 1.91, "range": "1.69 eV, 224% of their mean size (0.26 eV without RPBE)", "signs": "agree"}, "clean": {"rev-vdW-DF2": -0.58, "r²SCAN+rVV10": -0.71, "optB88-vdW": -0.71, "RPBE": 0.87}}, "rise_from_the_clean_face_eV": {"rev-vdW-DF2": 1.06, "r²SCAN+rVV10": 1.12, "optB88-vdW": 0.93, "RPBE": 1.04, "range": "0.19 eV, 18% of their mean size (0.19 eV without RPBE)", "signs": "agree"}, "in_rev-vdW-DF2": {"bonded": "Ru to 3 Ru; Cl to 1 Ru (×2); Ru to a spectator's N", "bonded_on_the_clean_face": "Ru to 3 Ru; C to 3 Ru; O to 1 Ru; Cl to 1 Ru (×2)", "bonds_to_the_slab_Å": {"Ru1–Ru(s)": [2.48, 3.12, 3.14], "Cl4–Ru(s)": [2.45], "Cl5–Ru(s)": [2.45]}, "own_bonds_Å": {"Ru1–C2": 1.88, "C2–O3": 1.16, "Ru1–Cl4": 2.37, "Ru1–Cl5": 2.37}, "bader_charge_e": -0.28, "bader_charges_e": {"Ru1": 0.72, "C2": 0.91, "O3": -1.09, "Cl4": -0.41, "Cl5": -0.41}, "work_function_eV": {"the_layer_alone": 5.84, "with_it": 5.73}, "wavenumbers_cm-1": "52 60 89 94 125 146 181 201 213 265 282 414 475 505 1979", "to_the_nearest_spectators_Å": ["Ru1–N(l) 2.20", "Cl4–N(l) 3.19", "Cl5–N(l) 3.22"], "structure_Å": "Ru1 0.00 0.00 2.18; C2 0.00 1.71 2.95; O3 0.00 2.75 3.46; Cl4 -2.34 -0.37 2.30; Cl5 2.34 -0.38 2.30; Ru(s) 1.34 1.76 -0.05; Ru(s) -1.25 1.79 -0.04; Ru(s) 0.03 -0.47 -0.26; Ru(s) -2.68 -0.52 -0.12; Ru(s) 2.72 -0.52 -0.12; N(l) -0.03 -1.90 1.08; N(l) -2.68 2.53 1.00; N(l) 2.80 2.53 1.00"}, "doubts": ["Some of these results are doubtful; see the notes after them."], "notes_on_the_results": {"doubts": ["In rev-vdW-DF2 1 of 5 starts of RuCl2(CO)* on the clean face didn't stay as they were. The lowest of those became RuCl(CO)* + Cl*, 0.30 eV below the given state, which may be short-lived."]}, "run_times": ["a search for a fragment's layers with the learned potential PET-MAD (84 atoms): 798 s on 16 vCPUs (AMD EPYC).", "anneals by molecular dynamics, and relaxations with a learned potential, and not DFT (70 atoms): 89 s on one shared H100.", "relaxations with a learned potential, and not DFT, 2 runs (70 to 75 atoms): 1 s each on one shared H100.", "rev-vdW-DF2 relaxation of a slab in our DFT code, 9 runs (70 to 75 atoms): 25 to 452 s each on 16 vCPUs (AMD EPYC, Intel Xeon).", "rev-vdW-DF2 single point on a slab in our DFT code, with a search for lower electronic states, 4 runs (70 to 75 atoms): 19 to 333 s each on 16 vCPUs (AMD EPYC).", "a search for a fragment's poses with the learned potential PET-MAD (69 atoms): 765 s on 16 vCPUs (AMD EPYC).", "a search for a fragment's poses among spectators with the learned potential PET-MAD (75 atoms): 186 s on 16 vCPUs (AMD EPYC).", "r²SCAN+rVV10 single point on a slab in our DFT code, with a search for lower electronic states, 2 runs (70 to 75 atoms): 133 to 301 s each on 16 vCPUs (AMD EPYC, Intel Xeon).", "optB88-vdW single point on a slab in our DFT code, with a search for lower electronic states, 2 runs (70 to 75 atoms): 35 to 50 s each on 16 vCPUs (AMD EPYC).", "RPBE single point on a slab in our DFT code, with a search for lower electronic states, 2 runs (70 to 75 atoms): 33 to 49 s each on 16 vCPUs (AMD EPYC, Intel Xeon).", "rev-vdW-DF2 force constants of an adsorbate by finite differences in our DFT code (75 atoms): 763 s on 16 vCPUs (Intel Xeon)."]}